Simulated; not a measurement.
{"formula": "TlPbSCl", "space_group": "P3m1", "property": "band gap", "method": {"name": "HSE06, without phonons or spin–orbit coupling, but for the values that name the coupling", "program": "dft", "known_error": "In our tests on ten halides of Tl or Pb, HSE06 without spin–orbit coupling missed the measured gap by 0.3 eV on average, either way."}, "notes": ["The change that spin–orbit coupling makes to the gap is from HSE06 made self-consistent with it.", "In our tests on five halides of Tl or Pb, HSE06's gap with the coupling was 0.4 to 1.0 eV narrower than the measured one."], "values": {"band_gap_eV": 1.43, "gap_type": "indirect", "valence_top_at": "Γ", "conduction_bottom_at": "M", "least_direct_gap_eV": 1.65, "least_direct_gap_at": "Γ", "band_gap_with_spin_orbit_eV": 1.23, "least_direct_gap_with_spin_orbit_eV": 1.35}, "structure": {"cell": {"a": 4.117, "c": 7.92}, "sites": [["Tl", "1a", 0, 0, 0], ["Pb", "1a", 0, 0, 0.4678], ["S", "1b", "1/3", "2/3", 0.2747], ["Cl", "1c", "2/3", "1/3", 0.7299]], "relaxed_in": "r²SCAN+rVV10", "starting_structure": "a calculated one from the Alexandria database"}, "ground_state": {"method": "r²SCAN+rVV10", "program": "dft", "energy_above_hull_meV_per_atom": 65, "band_gap_eV": 1.14, "band_gap_with_spin_orbit_eV": 0.91, "magnetic_order": "none"}, "run_times": {"this_property": ["HSE06 single point with band energies, 2 runs (4 atoms): 7 s (36 k-points, bands at 2 k-points) and 24 s (196 k-points, bands at 3 k-points) on 16 vCPUs (Intel Xeon).", "HSE06+SOC single point with band energies (4 atoms, 36 k-points, bands at 2 k-points): 65 s on 16 vCPUs (Intel Xeon).", "Together these used 26 vCPU-minutes."]}}